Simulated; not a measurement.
{"formula": "LiTbGe", "space_group": "P-62m", "property": "dilute substitutional solute", "of": {"solute": "Ga"}, "method": {"name": "r²SCAN supercell, relaxed in a fixed cell and corrected for its strain", "program": "our DFT code", "known_error": "In pure non-magnetic metals, plain r²SCAN missed 22 measured heats of solution by 0.13 eV on average and up to 0.5, 32 changes of volume by 0.6 Å³ and up to 3.8, with transition metals' the worst, and 18 bindings with a vacancy by 0.07 eV and up to 0.2, and all three heats at saturation were 0.3 to 0.7 eV too high; no compound was checked."}, "notes": ["One atom of Ga took the place of one of Ge or Li or Tb in a supercell of 54 atoms that repeats every 11.1 Å, and the atoms were relaxed in the fixed cell. Each of four unlike sites was calculated.", "No site between the atoms was calculated. Each cell was relaxed again after the Ga had been pushed 0.3 Å off its place, so that no symmetry could hold it. That gained no more than 0.02 eV. A lower form may still have been missed. Zero-point motion and the entropy of vibrations are left out. The 4f electrons of Tb are held in the core, so their moments are left out, and their number can't change.", "An element's sites are numbered in the order in which the structure lists them.", "The remaining notes are on the crystal's structure and ground state.", "Tb is calculated as trivalent, with its 4f electrons held in the core, so their moment and levels are left out. Its PAW file is pslibrary's, regenerated with an added f projector that was set by agreement with VASP."], "caution": "Some of these results are doubtful; see the notes after them.", "values": {"replaces": "Ge", "site": ["Ge", "1b", 0, 0, 0.5], "heat_of_solution_from_its_element_eV": -1.38, "chemical_potential_of_the_replaced_atom_for_that_heat_from_its_element_eV": -2.46, "heat_of_solution_at_saturation_eV": null, "change_of_volume_Å3_per_solute_atom": 2.6}, "structure": {"cell": {"a": 7.089, "c": 4.245}, "sites": [["Li", "3f", 0.2328, 0, 0], ["Tb", "3g", 0.5782, 0, 0.5], ["Ge", "1b", 0, 0, 0.5], ["Ge", "2c", "1/3", "2/3", 0]], "relaxed_in": "r²SCAN", "starting_structure": "a calculated one from the Materials Project"}, "ground_state": {"method": "r²SCAN", "program": "our DFT code", "energy_above_hull_meV_per_atom": 0, "magnetic_order_without_4f_moments": "none"}, "notes_on_the_results": {"notes": ["With the Ga on Li, a check fails. It seems to shift the Fermi level of so small a supercell, which can make its energy far too high. So any figure below for the heat at saturation is only as calculated, and doesn't count as a value.", "Its heat of solution on Ge1 is −1.38 eV, counted from α-Ga (space group Cmce), so dissolving it gives off heat. That is for the growth of the host that favours the solute most, with a chemical potential, counted from the element at 0 K, of −2.46 eV for Ge, in equilibrium with elemental Li and elemental Tb. The heat would be −1.12 eV on Ge2, −0.03 eV on Li and 1.17 eV on Tb, in the growth that favours each. So those differences needn't be site preferences. The Ga prefers the site of Ge1 to that of Li by 1.77 eV where the host is grown poorest in Ge, the site of Li to that of Ge1 by 0.59 eV where it is poorest in Li, and the site of Li to that of Ge1 by 0.58 eV where it is poorest in Tb. At saturation the heat on Ge1 is 0.12 eV, with chemical potentials, counted from the elements at 0 K, of −0.97 eV for Ga and −1.92 eV for Ge, in equilibrium with elemental Li and solid TbGa from the Materials Project. The higher the heat at saturation, the less dissolves.", "With the Ga on Ge1, relaxing moves the nearest atoms: 6 Li by 0.03 Å outwards; 3 Tb by 0.02 Å outwards. The Ga stays on the site, and as nearest neighbours has 6 Li at 2.72 Å and 3 Tb at 3.01 Å. By the cell's stress and the host's bulk modulus, each atom of Ga would swell the crystal by 2.6 Å³, or 13% of a mean atom's volume. This state has no moments, and no run started with one on the solute.", "On Ge2 the Ga would change the volume by +2.4 Å³, and has 3 Li at 2.81 Å and 6 Tb at 3.00 Å. On Tb it would change the volume by −6.7 Å³, ends 0.77 Å off the site, and has 3 Ge at 2.63 Å and 3 Li at 2.78 to 3.11 Å.", "Only the neutral solute was calculated. The host's bands only touch or overlap slightly, so the real crystal may have a gap, and a charged solute may then cost less.", "The remaining notes are on the crystal's structure and ground state.", "The ground state's bands, in r²SCAN, touch or overlap only slightly, and that functional can close a real gap."]}, "run_times": {"this_property": ["Choice of a supercell: 2 s on 16 vCPUs (Intel Xeon).", "Our DFT code, r²SCAN single point, 7 runs: from 52 s (9 atoms, 1,050 k-points) to 4.2 min (54 atoms, 175 k-points) on 16 vCPUs (Intel Xeon), summing to 15 min.", "Our DFT code, r²SCAN relaxation in a fixed cell, 12 runs (54 atoms, 3×3×3 k-mesh): from 34 s (4 steps) to 2.4 min (5 steps) on 16 vCPUs, summing to 17 min.", "Together these used 8.7 vCPU-hours.", "Its runs, timed or not, include those on the perfect crystal, but not any shared ones behind its elements' energies and its competing phases."]}}